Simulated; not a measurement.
{"material": "amorphous Nb₀.₆Hf₀.₄O₁.₉₇N₀.₂₂ on GaN", "family": "amorphous insulators on GaN and silicon carbide", "design": {"channel": "GaN", "host": "Nb", "guest": "Hf", "share": 0.4, "nitrogen": 0.1}, "what": "one periodic stack of amorphous Nb₀.₆Hf₀.₄O₁.₉₇N₀.₂₂ and GaN(0001), with two interfaces", "formula": "Ga120Hf13Nb20H18N128O73", "method": "Quenched from the melt with the learned potential PET-MAD, and partly relaxed in r²SCAN with the channel's inner planes held. The barriers use this stack's line-up, HSE06 edges for the channel, and dielectric-dependent PBE0 edges for the vibrating glass. The channel is two mirrored halves, whose backs are capped with hydrogen and face each other across a gap.", "check_against_measurements": {"summary": "Barriers for holes were compared with 18 photoemission values from three groups, mostly of simple oxides on GaN. A change of insulator within one group's values was 0.63 eV off, against 1.03 eV for predicting no change, but among the metal oxides alone it was hardly better than predicting no change. Barriers for electrons failed the same check (1.6 eV off, no better than no change), and oxynitrides, the interface's own dipole and the other properties are unchecked.", "properties": {"barrier for holes": {"bar": "missed, with an error in a change of 0.63 eV, where 0.5 was allowed and predicting no change gives 1.03", "least_change_taken_as_resolved": "0.65 eV"}}, "failed": {"barrier for electrons": "an error in a change of 1.63 eV, against a bar of 0.50 and 1.60 for predicting no change"}}, "known_limit": "Against 12 measured cases on GaN and SiC, ten of this method's conduction edges were within about 0.8 eV, as often high as low. MgO's was about 3 eV too low, and that of an oxide of Al and Ti 1.5 eV too high. So a change in the barrier for electrons between insulators was no better than predicting none.", "caveats": ["By our own rule, a cell is partly crystallised if its cations' strongest Bragg peak is over half a perfect crystal's. Glassy ones have 0.15 to 0.4 of it, and some lie between.", "The hybrid's gaps of these glasses can miss those of real films by about 2 eV either way. Silica's is 9.9 eV against a measured 8.9 (Afanas'ev and Stesmans, 2000), and MgO's barriers on GaN are 2.3 eV for holes and 0.1 for electrons, against a measured 1.2 and 2.8 (Supardan and colleagues, 2019)."], "quench_ps": 13.8, "partly_crystallised": false, "strongest_bragg_peak_of_the_cations": 0.242, "barriers_ev": {"electrons": 0.934, "holes": 0.22}, "r2scan_gap_at_one_k_point_ev": 2.075, "largest_force_left_ev_angstrom": 0.073, "structure_from_learned_potential": {"lattice_angstrom": [[9.567, 5.524, 0.0], [-9.567, 5.524, 0.0], [0.0, 0.0, 46.763]], "sites_fractional": [["Ga", 0.9999, 0.506, 0.599], ["Ga", 0.1717, 0.8378, 0.6036], ["Ga", 0.0043, 0.0042, 0.6008], ["Ga", 0.1659, 0.3387, 0.5994], ["Ga", 0.3305, 0.6679, 0.5987], ["Ga", 0.3363, 0.1708, 0.6003], ["Ga", 0.4987, 0.4999, 0.6003], ["Ga", 0.6729, 0.8421, 0.6007], ["Ga", 0.5045, 0.0075, 0.5994], ["Ga", 0.6674, 0.3366, 0.6], ["Ga", 0.833, 0.6727, 0.6002], ["Ga", 0.8358, 0.1729, 0.601], ["N", 0.1653, 0.6731, 0.5858], ["N", 0.3349, 0.0033, 0.587], ["N", 0.1694, 0.1717, 0.5871], ["N", 0.3347, 0.5028, 0.5863], ["N", 0.5021, 0.8371, 0.5877], ["N", 0.5009, 0.3351, 0.5862], ["N", 0.6643, 0.6697, 0.5872], ["N", 0.8407, 0.0094, 0.5864], ["N", 0.6713, 0.1728, 0.5857], ["N", 0.8313, 0.5054, 0.5863], ["N", 0.004, 0.8369, 0.5875], ["N", 0.9996, 0.3385, 0.5858], ["Ga", 0.1659, 0.668, 0.5444], ["Ga", 0.3329, 0.9998, 0.545], ["Ga", 0.1669, 0.167, 0.5448], ["Ga", 0.3336, 0.5001, 0.5444], ["Ga", 0.5007, 0.834, 0.5449], ["Ga", 0.5002, 0.3332, 0.5445], ["Ga", 0.6663, 0.6669, 0.5449], ["Ga", 0.8349, 0.0019, 0.5447], ["Ga", 0.6679, 0.1679, 0.5444], ["Ga", 0.8328, 0.5006, 0.5446], ["Ga", 0.0013, 0.8337, 0.5453], ["Ga", 0.9993, 0.3336, 0.5444], ["N", 0.0, 0.5, 0.5308], ["N", 0.1667, 0.8333, 0.5308], ["N", 0.0, 0.0, 0.5308], ["N", 0.1667, 0.3333, 0.5308], ["N", 0.3333, 0.6667, 0.5308], ["N", 0.3333, 0.1667, 0.5308], ["N", 0.5, 0.5, 0.5308], ["N", 0.6667, 0.8333, 0.5308], ["N", 0.5, 0.0, 0.5308], ["N", 0.6667, 0.3333, 0.5308], ["N", 0.8333, 0.6667, 0.5308], ["N", 0.8333, 0.1667, 0.5308], ["Ga", 0.0, 0.5, 0.4889], ["Ga", 0.1667, 0.8333, 0.4889], ["Ga", 0.0, 0.0, 0.4889], ["Ga", 0.1667, 0.3333, 0.4889], ["Ga", 0.3333, 0.6667, 0.4889], ["Ga", 0.3333, 0.1667, 0.4889], ["Ga", 0.5, 0.5, 0.4889], ["Ga", 0.6667, 0.8333, 0.4889], ["Ga", 0.5, 0.0, 0.4889], ["Ga", 0.6667, 0.3333, 0.4889], ["Ga", 0.8333, 0.6667, 0.4889], ["Ga", 0.8333, 0.1667, 0.4889], ["N", 0.1667, 0.6667, 0.4752], ["N", 0.3333, 1.0, 0.4752], ["N", 0.1667, 0.1667, 0.4752], ["N", 0.3333, 0.5, 0.4752], ["N", 0.5, 0.8333, 0.4752], ["N", 0.5, 0.3333, 0.4752], ["N", 0.6667, 0.6667, 0.4752], ["N", 0.8333, 1.0, 0.4752], ["N", 0.6667, 0.1667, 0.4752], ["N", 0.8333, 0.5, 0.4752], ["N", 0.0, 0.8333, 0.4752], ["N", 1.0, 0.3333, 0.4752], ["Ga", 0.1667, 0.6667, 0.4334], ["Ga", 0.3333, 1.0, 0.4334], ["Ga", 0.1667, 0.1667, 0.4334], ["Ga", 0.3333, 0.5, 0.4334], ["Ga", 0.5, 0.8333, 0.4334], ["Ga", 0.5, 0.3333, 0.4334], ["Ga", 0.6667, 0.6667, 0.4334], ["Ga", 0.8333, 1.0, 0.4334], ["Ga", 0.6667, 0.1667, 0.4334], ["Ga", 0.8333, 0.5, 0.4334], ["Ga", 0.0, 0.8333, 0.4334], ["Ga", 1.0, 0.3333, 0.4334], ["N", 0.0, 0.5, 0.4197], ["N", 0.1667, 0.8333, 0.4197], ["N", 0.0, 0.0, 0.4197], ["N", 0.1667, 0.3333, 0.4197], ["N", 0.3333, 0.6667, 0.4197], ["N", 0.3333, 0.1667, 0.4197], ["N", 0.5, 0.5, 0.4197], ["N", 0.6667, 0.8333, 0.4197], ["N", 0.5, 0.0, 0.4197], ["N", 0.6667, 0.3333, 0.4197], ["N", 0.8333, 0.6667, 0.4197], ["N", 0.8333, 0.1667, 0.4197], ["Ga", 0.0, 0.5, 0.3778], ["Ga", 0.1667, 0.8333, 0.3778], ["Ga", 0.0, 0.0, 0.3778], ["Ga", 0.1667, 0.3333, 0.3778], ["Ga", 0.3333, 0.6667, 0.3778], ["Ga", 0.3333, 0.1667, 0.3778], ["Ga", 0.5, 0.5, 0.3778], ["Ga", 0.6667, 0.8333, 0.3778], ["Ga", 0.5, 0.0, 0.3778], ["Ga", 0.6667, 0.3333, 0.3778], ["Ga", 0.8333, 0.6667, 0.3778], ["Ga", 0.8333, 0.1667, 0.3778], ["N", 0.1667, 0.6667, 0.3642], ["N", 0.3333, 1.0, 0.3642], ["N", 0.1667, 0.1667, 0.3642], ["N", 0.3333, 0.5, 0.3642], ["N", 0.5, 0.8333, 0.3642], ["N", 0.5, 0.3333, 0.3642], ["N", 0.6667, 0.6667, 0.3642], ["N", 0.8333, 1.0, 0.3642], ["N", 0.6667, 0.1667, 0.3642], ["N", 0.8333, 0.5, 0.3642], ["N", 0.0, 0.8333, 0.3642], ["N", 1.0, 0.3333, 0.3642], ["H", 0.3333, 1.0, 0.3423], ["H", 0.1667, 0.1667, 0.3423], ["H", 0.3333, 0.5, 0.3423], ["H", 0.5, 0.8333, 0.3423], ["H", 0.6667, 0.6667, 0.3423], ["H", 0.6667, 0.1667, 0.3423], ["H", 0.8333, 0.5, 0.3423], ["H", 0.0, 0.8333, 0.3423], ["H", 1.0, 0.3333, 0.3423], ["Ga", 0.0009, 0.5031, 0.0011], ["Ga", 0.1614, 0.8284, 0.0], ["Ga", 0.004, 0.0029, 0.001], ["Ga", 0.1675, 0.3325, 0.9994], ["Ga", 0.3278, 0.665, 0.9981], ["Ga", 0.3361, 0.1718, 0.9978], ["Ga", 0.5028, 0.5022, 0.0007], ["Ga", 0.6672, 0.8376, 0.0035], ["Ga", 0.4988, 0.0008, 0.0069], ["Ga", 0.6711, 0.3365, 0.9986], ["Ga", 0.833, 0.6687, 0.002], ["Ga", 0.8375, 0.1703, 0.0005], ["N", 0.1666, 0.6676, 0.0147], ["N", 0.33, 0.0001, 0.0123], ["N", 0.1711, 0.1684, 0.0141], ["N", 0.335, 0.5016, 0.0123], ["N", 0.4953, 0.8319, 0.0141], ["N", 0.5044, 0.336, 0.0135], ["N", 0.6654, 0.6689, 0.0149], ["N", 0.8363, 0.0041, 0.0139], ["N", 0.6673, 0.168, 0.0137], ["N", 0.8327, 0.5015, 0.0142], ["N", 0.0002, 0.835, 0.0148], ["N", 0.003, 0.3362, 0.014], ["Ga", 0.1667, 0.6667, 0.0557], ["Ga", 0.3307, 0.0003, 0.0557], ["Ga", 0.1678, 0.1674, 0.0554], ["Ga", 0.3333, 0.5, 0.0549], ["Ga", 0.4983, 0.8311, 0.0565], ["Ga", 0.5007, 0.3336, 0.0552], ["Ga", 0.6664, 0.6659, 0.0563], ["Ga", 0.8348, 0.0013, 0.0559], ["Ga", 0.6685, 0.1689, 0.0562], ["Ga", 0.8333, 0.5, 0.0557], ["Ga", 0.0002, 0.8336, 0.056], ["Ga", 0.0013, 0.3342, 0.0556], ["N", 0.0, 0.5, 0.0692], ["N", 0.1667, 0.8333, 0.0692], ["N", 0.0, 0.0, 0.0692], ["N", 0.1667, 0.3333, 0.0692], ["N", 0.3333, 0.6667, 0.0692], ["N", 0.3333, 0.1667, 0.0692], ["N", 0.5, 0.5, 0.0692], ["N", 0.6667, 0.8333, 0.0692], ["N", 0.5, 0.0, 0.0692], ["N", 0.6667, 0.3333, 0.0692], ["N", 0.8333, 0.6667, 0.0692], ["N", 0.8333, 0.1667, 0.0692], ["Ga", 0.0, 0.5, 0.1111], ["Ga", 0.1667, 0.8333, 0.1111], ["Ga", 0.0, 0.0, 0.1111], ["Ga", 0.1667, 0.3333, 0.1111], ["Ga", 0.3333, 0.6667, 0.1111], ["Ga", 0.3333, 0.1667, 0.1111], ["Ga", 0.5, 0.5, 0.1111], ["Ga", 0.6667, 0.8333, 0.1111], ["Ga", 0.5, 0.0, 0.1111], ["Ga", 0.6667, 0.3333, 0.1111], ["Ga", 0.8333, 0.6667, 0.1111], ["Ga", 0.8333, 0.1667, 0.1111], ["N", 0.1667, 0.6667, 0.1248], ["N", 0.3333, 1.0, 0.1248], ["N", 0.1667, 0.1667, 0.1248], ["N", 0.3333, 0.5, 0.1248], ["N", 0.5, 0.8333, 0.1248], ["N", 0.5, 0.3333, 0.1248], ["N", 0.6667, 0.6667, 0.1248], ["N", 0.8333, 1.0, 0.1248], ["N", 0.6667, 0.1667, 0.1248], ["N", 0.8333, 0.5, 0.1248], ["N", 0.0, 0.8333, 0.1248], ["N", 1.0, 0.3333, 0.1248], ["Ga", 0.1667, 0.6667, 0.1666], ["Ga", 0.3333, 1.0, 0.1666], ["Ga", 0.1667, 0.1667, 0.1666], ["Ga", 0.3333, 0.5, 0.1666], ["Ga", 0.5, 0.8333, 0.1666], ["Ga", 0.5, 0.3333, 0.1666], ["Ga", 0.6667, 0.6667, 0.1666], ["Ga", 0.8333, 1.0, 0.1666], ["Ga", 0.6667, 0.1667, 0.1666], ["Ga", 0.8333, 0.5, 0.1666], ["Ga", 0.0, 0.8333, 0.1666], ["Ga", 1.0, 0.3333, 0.1666], ["N", 0.0, 0.5, 0.1803], ["N", 0.1667, 0.8333, 0.1803], ["N", 0.0, 0.0, 0.1803], ["N", 0.1667, 0.3333, 0.1803], ["N", 0.3333, 0.6667, 0.1803], ["N", 0.3333, 0.1667, 0.1803], ["N", 0.5, 0.5, 0.1803], ["N", 0.6667, 0.8333, 0.1803], ["N", 0.5, 0.0, 0.1803], ["N", 0.6667, 0.3333, 0.1803], ["N", 0.8333, 0.6667, 0.1803], ["N", 0.8333, 0.1667, 0.1803], ["Ga", 0.0, 0.5, 0.2222], ["Ga", 0.1667, 0.8333, 0.2222], ["Ga", 0.0, 0.0, 0.2222], ["Ga", 0.1667, 0.3333, 0.2222], ["Ga", 0.3333, 0.6667, 0.2222], ["Ga", 0.3333, 0.1667, 0.2222], ["Ga", 0.5, 0.5, 0.2222], ["Ga", 0.6667, 0.8333, 0.2222], ["Ga", 0.5, 0.0, 0.2222], ["Ga", 0.6667, 0.3333, 0.2222], ["Ga", 0.8333, 0.6667, 0.2222], ["Ga", 0.8333, 0.1667, 0.2222], ["N", 0.1667, 0.6667, 0.2358], ["N", 0.3333, 1.0, 0.2358], ["N", 0.1667, 0.1667, 0.2358], ["N", 0.3333, 0.5, 0.2358], ["N", 0.5, 0.8333, 0.2358], ["N", 0.5, 0.3333, 0.2358], ["N", 0.6667, 0.6667, 0.2358], ["N", 0.8333, 1.0, 0.2358], ["N", 0.6667, 0.1667, 0.2358], ["N", 0.8333, 0.5, 0.2358], ["N", 0.0, 0.8333, 0.2358], ["N", 1.0, 0.3333, 0.2358], ["H", 0.3333, 1.0, 0.2577], ["H", 0.1667, 0.1667, 0.2577], ["H", 0.3333, 0.5, 0.2577], ["H", 0.5, 0.8333, 0.2577], ["H", 0.6667, 0.6667, 0.2577], ["H", 0.6667, 0.1667, 0.2577], ["H", 0.8333, 0.5, 0.2577], ["H", 0.0, 0.8333, 0.2577], ["H", 1.0, 0.3333, 0.2577], ["Hf", 0.3157, 0.3206, 0.7333], ["O", 0.7325, 0.881, 0.6375], ["O", 0.7846, 0.2692, 0.9031], ["O", 0.0285, 0.9891, 0.6411], ["O", 0.7847, 0.7107, 0.8597], ["Hf", 0.6153, 0.713, 0.8676], ["Nb", 0.5279, 0.3455, 0.9411], ["O", 0.8252, 0.7007, 0.9632], ["O", 0.86, 0.1386, 0.7971], ["O", 0.385, 0.538, 0.8006], ["O", 0.9513, 0.4594, 0.8499], ["O", 0.5525, 0.8681, 0.7943], ["Nb", 0.8517, 0.334, 0.9384], ["O", 0.7191, 0.7323, 0.7947], ["O", 0.4737, 0.826, 0.6639], ["O", 0.6538, 0.7213, 0.6866], ["Nb", 0.0158, 0.3612, 0.6636], ["O", 0.0326, 0.454, 0.9123], ["O", 0.4498, 0.9883, 0.7513], ["O", 0.0718, 0.8835, 0.7529], ["O", 0.5565, 0.6864, 0.909], ["O", 0.0211, 0.9403, 0.6938], ["O", 0.8314, 0.3434, 0.6827], ["O", 0.1221, 0.7949, 0.9613], ["O", 0.2491, 0.7581, 0.7961], ["Nb", 0.9474, 0.1045, 0.7211], ["O", 0.1136, 0.1736, 0.7452], ["O", 0.4862, 0.4942, 0.7518], ["O", 0.6454, 0.8343, 0.9641], ["N", 0.3576, 0.7315, 0.7117], ["O", 0.8329, 0.1987, 0.6414], ["Hf", 0.1548, 0.6467, 0.9329], ["Nb", 0.1944, 0.5771, 0.7232], ["Nb", 0.4603, 0.3423, 0.6691], ["O", 0.0268, 0.435, 0.7907], ["Hf", 0.1873, 0.8789, 0.8839], ["O", 0.5258, 0.2126, 0.6838], ["Nb", 0.1876, 0.1026, 0.8203], ["O", 0.9506, 0.6896, 0.8025], ["N", 0.1193, 0.9951, 0.8535], ["Hf", 0.0835, 0.6155, 0.8164], ["N", 0.206, 0.8613, 0.6451], ["Hf", 0.5387, 0.6912, 0.7785], ["O", 0.5369, 0.355, 0.9001], ["O", 0.8283, 0.6769, 0.6405], ["Hf", 0.4098, 0.944, 0.7912], ["O", 0.8353, 0.1911, 0.9617], ["O", 0.544, 0.5206, 0.9595], ["Hf", 0.9527, 0.8043, 0.8355], ["Hf", 0.8277, 0.5155, 0.6639], ["Hf", 0.6225, 0.5896, 0.7194], ["N", 0.3736, 0.2072, 0.9586], ["Nb", 0.3698, 0.2336, 0.8778], ["O", 0.8044, 0.6734, 0.7418], ["Nb", 0.0659, 0.7986, 0.718], ["O", 0.15, 0.267, 0.8038], ["O", 0.2882, 0.1825, 0.6922], ["N", 0.2439, 0.9105, 0.6994], ["O", 0.8981, 0.2124, 0.7425], ["O", 0.2991, 0.0425, 0.8041], ["Hf", 0.5776, 0.8511, 0.7008], ["O", 0.9795, 0.1691, 0.9132], ["Nb", 0.2823, 0.7432, 0.6671], ["O", 0.6504, 0.4725, 0.6876], ["Nb", 0.2851, 0.4496, 0.8337], ["O", 0.0166, 0.7166, 0.9111], ["Nb", 0.9546, 0.3348, 0.8736], ["O", 0.9906, 0.953, 0.8043], ["O", 0.27, 0.6371, 0.6359], ["O", 0.1243, 0.9854, 0.9148], ["O", 0.4158, 0.4412, 0.6984], ["O", 0.813, 0.1637, 0.8536], ["Nb", 0.1872, 0.0097, 0.6648], ["O", 0.2232, 0.5746, 0.8378], ["N", 0.6886, 0.3441, 0.9574], ["O", 0.8631, 0.9482, 0.7513], ["O", 0.2745, 0.7852, 0.9041], ["O", 0.8265, 0.8211, 0.9189], ["N", 0.3313, 0.2763, 0.8417], ["O", 0.3301, 0.17, 0.6409], ["O", 0.6524, 0.8832, 0.8482], ["O", 0.546, 0.0568, 0.6376], ["O", 0.3673, 0.0655, 0.8807], ["Nb", 0.1144, 0.1666, 0.9319], ["O", 0.4728, 0.457, 0.6393], ["Nb", 0.8874, 0.8186, 0.7704], ["O", 0.4434, 0.5439, 0.8577], ["O", 0.8011, 0.9793, 0.6953], ["Nb", 0.6643, 0.1735, 0.6649], ["O", 0.2951, 0.6584, 0.9603], ["O", 0.5996, 0.0515, 0.6991], ["O", 0.6622, 0.3425, 0.6405], ["O", 0.111, 0.3315, 0.8613], ["O", 0.0908, 0.6577, 0.7377], ["Hf", 0.4238, 0.0801, 0.718], ["Nb", 0.6643, 0.7142, 0.9408], ["O", 0.969, 0.4931, 0.6383], ["O", 0.9326, 0.6691, 0.6917], ["O", 0.5674, 0.0824, 0.82], ["Nb", 0.7078, 0.0433, 0.8242], ["O", 0.9873, 0.5032, 0.9619], ["O", 0.0916, 0.7459, 0.8508], ["O", 0.0226, 0.0026, 0.9617], ["O", 0.13, 0.3406, 0.638], ["O", 0.5866, 0.7512, 0.7373], ["N", 0.131, 0.5401, 0.6845], ["O", 0.4083, 0.2143, 0.743], ["Hf", 0.8373, 0.845, 0.6649], ["O", 0.2638, 0.2657, 0.9048], ["Nb", 0.9911, 0.8297, 0.9369], ["Nb", 0.0228, 0.2793, 0.7774], ["O", 0.2011, 0.4338, 0.7458], ["O", 0.1539, 0.2988, 0.961], ["O", 0.0325, 0.2441, 0.6917]]}, "structure_after_r2scan": {"lattice_angstrom": [[9.567, 5.524, 0.0], [-9.567, 5.524, 0.0], [0.0, 0.0, 46.763]], "sites_fractional": [["Ga", 0.999, 0.5027, 0.5988], ["Ga", 0.1715, 0.8347, 0.6034], ["Ga", 0.0025, 0.9993, 0.6012], ["Ga", 0.1647, 0.3357, 0.5991], ["Ga", 0.3301, 0.6655, 0.5983], ["Ga", 0.3352, 0.1672, 0.6], ["Ga", 0.4979, 0.4966, 0.6003], ["Ga", 0.6733, 0.8379, 0.6012], ["Ga", 0.5038, 0.0045, 0.5991], ["Ga", 0.6662, 0.3337, 0.6001], ["Ga", 0.831, 0.6678, 0.5993], ["Ga", 0.8348, 0.1704, 0.6007], ["N", 0.1645, 0.67, 0.5856], ["N", 0.3347, 0.0007, 0.5866], ["N", 0.1676, 0.168, 0.5873], ["N", 0.3339, 0.4996, 0.5862], ["N", 0.5028, 0.8346, 0.5877], ["N", 0.5, 0.3321, 0.5861], ["N", 0.6626, 0.6659, 0.5867], ["N", 0.8399, 0.0066, 0.5866], ["N", 0.6705, 0.1708, 0.5856], ["N", 0.8302, 0.501, 0.5859], ["N", 0.0028, 0.8336, 0.5873], ["N", 0.9988, 0.3358, 0.5855], ["Ga", 0.1657, 0.6678, 0.5444], ["Ga", 0.3329, 0.9995, 0.5449], ["Ga", 0.1665, 0.1665, 0.545], ["Ga", 0.3336, 0.4997, 0.5445], ["Ga", 0.5011, 0.8338, 0.545], ["Ga", 0.5002, 0.333, 0.5445], ["Ga", 0.6659, 0.6665, 0.5449], ["Ga", 0.8349, 0.0016, 0.545], ["Ga", 0.6679, 0.1679, 0.5444], ["Ga", 0.8326, 0.5, 0.5445], ["Ga", 0.0012, 0.8334, 0.5453], ["Ga", 0.9992, 0.3333, 0.5443], ["N", 0.0, 0.5, 0.5308], ["N", 0.1667, 0.8333, 0.5308], ["N", 0.0, 0.0, 0.5308], ["N", 0.1667, 0.3333, 0.5308], ["N", 0.3333, 0.6667, 0.5308], ["N", 0.3333, 0.1667, 0.5308], ["N", 0.5, 0.5, 0.5308], ["N", 0.6667, 0.8333, 0.5308], ["N", 0.5, 0.0, 0.5308], ["N", 0.6667, 0.3333, 0.5308], ["N", 0.8333, 0.6667, 0.5308], ["N", 0.8333, 0.1667, 0.5308], ["Ga", 0.0, 0.5, 0.4889], ["Ga", 0.1667, 0.8333, 0.4889], ["Ga", 0.0, 0.0, 0.4889], ["Ga", 0.1667, 0.3333, 0.4889], ["Ga", 0.3333, 0.6667, 0.4889], ["Ga", 0.3333, 0.1667, 0.4889], ["Ga", 0.5, 0.5, 0.4889], ["Ga", 0.6667, 0.8333, 0.4889], ["Ga", 0.5, 0.0, 0.4889], ["Ga", 0.6667, 0.3333, 0.4889], ["Ga", 0.8333, 0.6667, 0.4889], ["Ga", 0.8333, 0.1667, 0.4889], ["N", 0.1667, 0.6667, 0.4752], ["N", 0.3333, 1.0, 0.4752], ["N", 0.1667, 0.1667, 0.4752], ["N", 0.3333, 0.5, 0.4752], ["N", 0.5, 0.8333, 0.4752], ["N", 0.5, 0.3333, 0.4752], ["N", 0.6667, 0.6667, 0.4752], ["N", 0.8333, 1.0, 0.4752], ["N", 0.6667, 0.1667, 0.4752], ["N", 0.8333, 0.5, 0.4752], ["N", 0.0, 0.8333, 0.4752], ["N", 1.0, 0.3333, 0.4752], ["Ga", 0.1667, 0.6667, 0.4334], ["Ga", 0.3333, 1.0, 0.4334], ["Ga", 0.1667, 0.1667, 0.4334], ["Ga", 0.3333, 0.5, 0.4334], ["Ga", 0.5, 0.8333, 0.4334], ["Ga", 0.5, 0.3333, 0.4334], ["Ga", 0.6667, 0.6667, 0.4334], ["Ga", 0.8333, 1.0, 0.4334], ["Ga", 0.6667, 0.1667, 0.4334], ["Ga", 0.8333, 0.5, 0.4334], ["Ga", 0.0, 0.8333, 0.4334], ["Ga", 1.0, 0.3333, 0.4334], ["N", 0.0, 0.5, 0.4197], ["N", 0.1667, 0.8333, 0.4197], ["N", 0.0, 0.0, 0.4197], ["N", 0.1667, 0.3333, 0.4197], ["N", 0.3333, 0.6667, 0.4197], ["N", 0.3333, 0.1667, 0.4197], ["N", 0.5, 0.5, 0.4197], ["N", 0.6667, 0.8333, 0.4197], ["N", 0.5, 0.0, 0.4197], ["N", 0.6667, 0.3333, 0.4197], ["N", 0.8333, 0.6667, 0.4197], ["N", 0.8333, 0.1667, 0.4197], ["Ga", 0.0, 0.5, 0.3778], ["Ga", 0.1667, 0.8333, 0.3778], ["Ga", 0.0, 0.0, 0.3778], ["Ga", 0.1667, 0.3333, 0.3778], ["Ga", 0.3333, 0.6667, 0.3778], ["Ga", 0.3333, 0.1667, 0.3778], ["Ga", 0.5, 0.5, 0.3778], ["Ga", 0.6667, 0.8333, 0.3778], ["Ga", 0.5, 0.0, 0.3778], ["Ga", 0.6667, 0.3333, 0.3778], ["Ga", 0.8333, 0.6667, 0.3778], ["Ga", 0.8333, 0.1667, 0.3778], ["N", 0.1667, 0.6667, 0.3642], ["N", 0.3333, 1.0, 0.3642], ["N", 0.1667, 0.1667, 0.3642], ["N", 0.3333, 0.5, 0.3642], ["N", 0.5, 0.8333, 0.3642], ["N", 0.5, 0.3333, 0.3642], ["N", 0.6667, 0.6667, 0.3642], ["N", 0.8333, 1.0, 0.3642], ["N", 0.6667, 0.1667, 0.3642], ["N", 0.8333, 0.5, 0.3642], ["N", 0.0, 0.8333, 0.3642], ["N", 1.0, 0.3333, 0.3642], ["H", 0.3333, 1.0, 0.3423], ["H", 0.1667, 0.1667, 0.3423], ["H", 0.3333, 0.5, 0.3423], ["H", 0.5, 0.8333, 0.3423], ["H", 0.6667, 0.6667, 0.3423], ["H", 0.6667, 0.1667, 0.3423], ["H", 0.8333, 0.5, 0.3423], ["H", 0.0, 0.8333, 0.3423], ["H", 1.0, 0.3333, 0.3423], ["Ga", 0.9987, 0.499, 0.0006], ["Ga", 0.1611, 0.8251, 0.9994], ["Ga", 0.0038, 0.9995, 1.0], ["Ga", 0.1661, 0.3299, 0.9989], ["Ga", 0.3269, 0.6603, 0.9984], ["Ga", 0.3336, 0.1683, 0.9971], ["Ga", 0.5028, 0.4985, 0.9997], ["Ga", 0.6662, 0.8345, 0.002], ["Ga", 0.4987, 0.999, 0.0062], ["Ga", 0.6695, 0.3332, 0.9974], ["Ga", 0.8332, 0.6661, 0.0012], ["Ga", 0.8363, 0.1671, 0.0001], ["N", 0.1651, 0.6639, 0.0145], ["N", 0.3295, 0.9973, 0.0122], ["N", 0.1687, 0.1654, 0.0138], ["N", 0.3351, 0.4974, 0.0124], ["N", 0.4955, 0.8297, 0.0136], ["N", 0.5033, 0.3326, 0.013], ["N", 0.6655, 0.6667, 0.0142], ["N", 0.8356, 0.0003, 0.0133], ["N", 0.6672, 0.1659, 0.0136], ["N", 0.8311, 0.4985, 0.0138], ["N", 1.0, 0.8323, 0.0143], ["N", 0.0016, 0.3331, 0.0139], ["Ga", 0.1663, 0.6662, 0.0555], ["Ga", 0.3306, 0.0, 0.0553], ["Ga", 0.1673, 0.1669, 0.0551], ["Ga", 0.3334, 0.4991, 0.0547], ["Ga", 0.4986, 0.831, 0.0561], ["Ga", 0.5007, 0.3333, 0.0547], ["Ga", 0.6663, 0.6657, 0.0557], ["Ga", 0.8347, 0.0007, 0.0554], ["Ga", 0.6684, 0.1688, 0.0559], ["Ga", 0.8329, 0.4996, 0.0553], ["Ga", 1.0, 0.8334, 0.0556], ["Ga", 0.0012, 0.3339, 0.0553], ["N", 0.0, 0.5, 0.0692], ["N", 0.1667, 0.8333, 0.0692], ["N", 0.0, 0.0, 0.0692], ["N", 0.1667, 0.3333, 0.0692], ["N", 0.3333, 0.6667, 0.0692], ["N", 0.3333, 0.1667, 0.0692], ["N", 0.5, 0.5, 0.0692], ["N", 0.6667, 0.8333, 0.0692], ["N", 0.5, 0.0, 0.0692], ["N", 0.6667, 0.3333, 0.0692], ["N", 0.8333, 0.6667, 0.0692], ["N", 0.8333, 0.1667, 0.0692], ["Ga", 0.0, 0.5, 0.1111], ["Ga", 0.1667, 0.8333, 0.1111], ["Ga", 0.0, 0.0, 0.1111], ["Ga", 0.1667, 0.3333, 0.1111], ["Ga", 0.3333, 0.6667, 0.1111], ["Ga", 0.3333, 0.1667, 0.1111], ["Ga", 0.5, 0.5, 0.1111], ["Ga", 0.6667, 0.8333, 0.1111], ["Ga", 0.5, 0.0, 0.1111], ["Ga", 0.6667, 0.3333, 0.1111], ["Ga", 0.8333, 0.6667, 0.1111], ["Ga", 0.8333, 0.1667, 0.1111], ["N", 0.1667, 0.6667, 0.1248], ["N", 0.3333, 1.0, 0.1248], ["N", 0.1667, 0.1667, 0.1248], ["N", 0.3333, 0.5, 0.1248], ["N", 0.5, 0.8333, 0.1248], ["N", 0.5, 0.3333, 0.1248], ["N", 0.6667, 0.6667, 0.1248], ["N", 0.8333, 1.0, 0.1248], ["N", 0.6667, 0.1667, 0.1248], ["N", 0.8333, 0.5, 0.1248], ["N", 0.0, 0.8333, 0.1248], ["N", 1.0, 0.3333, 0.1248], ["Ga", 0.1667, 0.6667, 0.1666], ["Ga", 0.3333, 1.0, 0.1666], ["Ga", 0.1667, 0.1667, 0.1666], ["Ga", 0.3333, 0.5, 0.1666], ["Ga", 0.5, 0.8333, 0.1666], ["Ga", 0.5, 0.3333, 0.1666], ["Ga", 0.6667, 0.6667, 0.1666], ["Ga", 0.8333, 1.0, 0.1666], ["Ga", 0.6667, 0.1667, 0.1666], ["Ga", 0.8333, 0.5, 0.1666], ["Ga", 0.0, 0.8333, 0.1666], ["Ga", 1.0, 0.3333, 0.1666], ["N", 0.0, 0.5, 0.1803], ["N", 0.1667, 0.8333, 0.1803], ["N", 0.0, 0.0, 0.1803], ["N", 0.1667, 0.3333, 0.1803], ["N", 0.3333, 0.6667, 0.1803], ["N", 0.3333, 0.1667, 0.1803], ["N", 0.5, 0.5, 0.1803], ["N", 0.6667, 0.8333, 0.1803], ["N", 0.5, 0.0, 0.1803], ["N", 0.6667, 0.3333, 0.1803], ["N", 0.8333, 0.6667, 0.1803], ["N", 0.8333, 0.1667, 0.1803], ["Ga", 0.0, 0.5, 0.2222], ["Ga", 0.1667, 0.8333, 0.2222], ["Ga", 0.0, 0.0, 0.2222], ["Ga", 0.1667, 0.3333, 0.2222], ["Ga", 0.3333, 0.6667, 0.2222], ["Ga", 0.3333, 0.1667, 0.2222], ["Ga", 0.5, 0.5, 0.2222], ["Ga", 0.6667, 0.8333, 0.2222], ["Ga", 0.5, 0.0, 0.2222], ["Ga", 0.6667, 0.3333, 0.2222], ["Ga", 0.8333, 0.6667, 0.2222], ["Ga", 0.8333, 0.1667, 0.2222], ["N", 0.1667, 0.6667, 0.2358], ["N", 0.3333, 1.0, 0.2358], ["N", 0.1667, 0.1667, 0.2358], ["N", 0.3333, 0.5, 0.2358], ["N", 0.5, 0.8333, 0.2358], ["N", 0.5, 0.3333, 0.2358], ["N", 0.6667, 0.6667, 0.2358], ["N", 0.8333, 1.0, 0.2358], ["N", 0.6667, 0.1667, 0.2358], ["N", 0.8333, 0.5, 0.2358], ["N", 0.0, 0.8333, 0.2358], ["N", 1.0, 0.3333, 0.2358], ["H", 0.3333, 1.0, 0.2577], ["H", 0.1667, 0.1667, 0.2577], ["H", 0.3333, 0.5, 0.2577], ["H", 0.5, 0.8333, 0.2577], ["H", 0.6667, 0.6667, 0.2577], ["H", 0.6667, 0.1667, 0.2577], ["H", 0.8333, 0.5, 0.2577], ["H", 0.0, 0.8333, 0.2577], ["H", 1.0, 0.3333, 0.2577], ["Hf", 0.3197, 0.3151, 0.7326], ["O", 0.7398, 0.8671, 0.6374], ["O", 0.7847, 0.258, 0.9026], ["O", 0.0304, 0.9782, 0.6412], ["O", 0.8041, 0.7031, 0.8584], ["Hf", 0.6342, 0.703, 0.8674], ["Nb", 0.5119, 0.3259, 0.9397], ["O", 0.8287, 0.6908, 0.962], ["O", 0.8632, 0.1236, 0.7968], ["O", 0.3699, 0.5143, 0.7973], ["O", 0.9631, 0.4517, 0.8506], ["O", 0.5531, 0.8488, 0.7945], ["Nb", 0.8428, 0.3193, 0.9383], ["O", 0.7173, 0.7126, 0.7928], ["O", 0.474, 0.8178, 0.6636], ["O", 0.6531, 0.7102, 0.6865], ["Nb", 0.0106, 0.3516, 0.6635], ["O", 0.0324, 0.4391, 0.9121], ["O", 0.4561, 0.9723, 0.7519], ["O", 0.0753, 0.8798, 0.7536], ["O", 0.5635, 0.6595, 0.908], ["O", 0.0221, 0.9494, 0.6953], ["O", 0.8275, 0.3355, 0.6823], ["O", 0.1246, 0.7865, 0.9609], ["O", 0.2507, 0.7395, 0.7937], ["Nb", 0.9489, 0.0897, 0.72], ["O", 0.1159, 0.1684, 0.7451], ["O", 0.4957, 0.4788, 0.7517], ["O", 0.6459, 0.8243, 0.9625], ["N", 0.3519, 0.7273, 0.7108], ["O", 0.8301, 0.1937, 0.6408], ["Hf", 0.1507, 0.6272, 0.9336], ["Nb", 0.191, 0.5703, 0.722], ["Nb", 0.4604, 0.336, 0.669], ["O", 0.0334, 0.4227, 0.7896], ["Hf", 0.2069, 0.8598, 0.8852], ["O", 0.5146, 0.1948, 0.6834], ["Nb", 0.2023, 0.1024, 0.8183], ["O", 0.9602, 0.6788, 0.8039], ["N", 0.1454, 0.0068, 0.8548], ["Hf", 0.0906, 0.6005, 0.816], ["N", 0.2081, 0.857, 0.6445], ["Hf", 0.5343, 0.6723, 0.7782], ["O", 0.5043, 0.3047, 0.901], ["O", 0.8198, 0.6606, 0.6389], ["Hf", 0.4145, 0.9262, 0.7916], ["O", 0.8298, 0.1766, 0.9611], ["O", 0.5434, 0.5105, 0.9589], ["Hf", 0.9763, 0.8003, 0.8364], ["Hf", 0.8274, 0.51, 0.6638], ["Hf", 0.6288, 0.5814, 0.7195], ["N", 0.3515, 0.1933, 0.9575], ["Nb", 0.3219, 0.1766, 0.8763], ["O", 0.8212, 0.6782, 0.7398], ["Nb", 0.0571, 0.7942, 0.7185], ["O", 0.1552, 0.2513, 0.8026], ["O", 0.2811, 0.1897, 0.6896], ["N", 0.2382, 0.9085, 0.6992], ["O", 0.9012, 0.2003, 0.7421], ["O", 0.3024, 0.0298, 0.8019], ["Hf", 0.574, 0.837, 0.7004], ["O", 0.9792, 0.1551, 0.9123], ["Nb", 0.2804, 0.7377, 0.6665], ["O", 0.651, 0.46, 0.6882], ["Nb", 0.2944, 0.4427, 0.833], ["O", 0.0243, 0.7062, 0.9107], ["Nb", 0.9632, 0.3244, 0.8741], ["O", 0.9968, 0.9409, 0.8055], ["O", 0.2707, 0.6331, 0.6353], ["O", 0.1367, 0.9782, 0.9139], ["O", 0.4229, 0.4407, 0.6984], ["O", 0.8207, 0.157, 0.8531], ["Nb", 0.1899, 0.0083, 0.6652], ["O", 0.236, 0.5692, 0.8377], ["N", 0.6775, 0.3276, 0.9562], ["O", 0.864, 0.9404, 0.7521], ["O", 0.2815, 0.7577, 0.9049], ["O", 0.8315, 0.8077, 0.9171], ["N", 0.3433, 0.264, 0.8408], ["O", 0.3322, 0.1616, 0.6402], ["O", 0.665, 0.8724, 0.8487], ["O", 0.5457, 0.049, 0.6372], ["O", 0.379, 0.041, 0.8804], ["Nb", 0.1171, 0.1637, 0.9323], ["O", 0.471, 0.4492, 0.639], ["Nb", 0.8893, 0.8127, 0.7715], ["O", 0.4686, 0.5456, 0.8517], ["O", 0.7973, 0.9675, 0.6956], ["Nb", 0.6595, 0.165, 0.6651], ["O", 0.2904, 0.6399, 0.9609], ["O", 0.6, 0.0408, 0.6985], ["O", 0.6586, 0.3373, 0.6406], ["O", 0.1187, 0.3236, 0.8597], ["O", 0.0794, 0.6484, 0.7345], ["Hf", 0.4254, 0.0603, 0.7188], ["Nb", 0.6692, 0.7017, 0.9407], ["O", 0.9645, 0.4862, 0.6376], ["O", 0.923, 0.6855, 0.688], ["O", 0.5717, 0.0666, 0.8197], ["Nb", 0.7137, 0.0316, 0.8251], ["O", 0.9784, 0.4902, 0.9615], ["O", 0.1184, 0.746, 0.8499], ["O", 0.0234, 0.9927, 0.9607], ["O", 0.1266, 0.3369, 0.6375], ["O", 0.5794, 0.7336, 0.7371], ["N", 0.1267, 0.5348, 0.6831], ["O", 0.4002, 0.1952, 0.7405], ["Hf", 0.8405, 0.8289, 0.6659], ["O", 0.2534, 0.2577, 0.9035], ["Nb", 0.998, 0.8246, 0.9354], ["Nb", 0.0223, 0.2617, 0.7767], ["O", 0.2086, 0.4303, 0.7431], ["O", 0.1465, 0.2964, 0.9606], ["O", 0.0246, 0.2323, 0.6909]]}, "definitions": "The barrier for holes is the channel's valence edge less the insulator's, and that for electrons is the insulator's conduction edge less the channel's. By our own rule, the glass's valence edge passes over one filled level for every 20 anions, which in oxides usually puts it 0.2 to 0.7 eV under the highest, and with nitrogen can put it further. Its conduction edge passes over up to as many empty levels that are spread over fewer than ten atoms.", "run_times": ["r²SCAN and HSE06 on the channel's crystal (4 atoms): 11 s on 16 vCPUs (Intel Xeon).", "melt, quench and vibrations of the glass with PET-MAD, 6 runs (102 atoms): 1,365 to 2,168 s each on 4 vCPUs (AMD EPYC, Intel Xeon).", "r²SCAN relaxation of the glass in the DFT code, 6 runs (102 atoms): 364 to 1,121 s each on 16 vCPUs (AMD EPYC, Intel Xeon).", "levels of the glass in the DFT code, once with HSE06 and twice with dielectric-dependent PBE0, 6 runs (102 atoms): 673 to 873 s each on 16 vCPUs (Intel Xeon).", "melt and quench of the insulator on the channel with PET-MAD, 10 runs (282 atoms): 550 to 1,756 s each on 16 vCPUs (AMD EPYC, Intel Xeon).", "r²SCAN relaxation of the stack in the DFT code, 10 runs (372 atoms): 500 to 2,485 s each on 16 vCPUs (AMD EPYC, Intel Xeon)."]}